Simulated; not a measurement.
{"formula": "Sr2FeIr2", "space_group": "Immm", "property": "band gap", "method": {"name": "HSE06, without phonons or spin–orbit coupling", "program": "dft", "known_error": "In our tests HSE06 closed several narrow gaps, of up to 0.3 eV, and an optical one of 0.75 eV. A zero can also be false where the real crystal has a lower symmetry."}, "notes": ["The remaining notes are on the crystal's structure and ground state.", "r²SCAN puts the magnetic metals Cr, Fe and Co too low in energy beside many of their compounds, so one that has been made can seem unstable, most of all where that element is among its competing phases.", "r²SCAN can give a metal moments that are too large, or that the real one lacks, and can choose the wrong order."], "values": {"band_gap_eV": 0.0}, "structure": {"cell": {"a": 4.26, "b": 5.377, "c": 9.751}, "sites": [["Sr", "4i", 0, 0, 0.3007], ["Fe", "2b", 0, 0.5, 0.5], ["Ir", "4g", 0, 0.2595, 0]], "relaxed_in": "r²SCAN", "starting_structure": "a calculated one from the Alexandria database"}, "ground_state": {"method": "r²SCAN", "program": "dft", "energy_above_hull_meV_per_atom": 77, "band_gap_eV": 0.0, "band_gap_with_spin_orbit_eV": 0.0, "magnetic_order": "ferrimagnetic"}, "notes_on_the_results": {"notes": ["Neither spin has a gap at the Fermi level in HSE06."]}, "run_times": {"this_property": ["HSE06 single point with band energies (10 atoms, 84 k-points, bands at 13 k-points, spin-polarised): 2.1 min on 16 vCPUs (AMD EPYC).", "HSE06 single point (10 atoms, 84 k-points, spin-polarised): 77 s on 16 vCPUs (AMD EPYC).", "Together these used 54 vCPU-minutes."]}}